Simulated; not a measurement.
{"formula": "MgHfIn2", "space_group": "P4/mmm", "property": "plasma frequency and Fermi velocity", "method": {"name": "r²SCAN", "program": "The DFT code and BoltzTraP2 26.3.1", "known_error": "In our tests on 28 metals, its plasma frequencies missed the measured ones by 13% in the median and were mostly too high, most of all in the magnets Fe and FeSn, at 1.7 and 2.6 times the measured."}, "notes": ["BoltzTraP2 interpolated the bands from 231 irreducible k-points. The sums over the Fermi surface are at 300 K, without spin–orbit coupling. The plasma frequency is Drude's, unscreened. All electrons are taken to have one mean free path λ, which isn't calculated. Correlations that make electrons heavier are left out."], "structure": {"cell": {"a": 4.438, "c": 4.291}, "sites": [["Mg", "1a", 0, 0, 0], ["Hf", "1c", 0.5, 0.5, 0], ["In", "2e", 0, 0.5, 0.5]], "relaxed_in": "r²SCAN", "starting_structure": "a calculated one from the Alexandria database"}, "values": {"plasma_frequency_eV": 5.04, "rms_fermi_velocity_1e5_m_per_s": 7.99, "resistivity_times_mean_free_path_1e-16_ohm_m2": 17.1, "lowest_plasma_frequency_eV": 4.95, "highest_plasma_frequency_eV": 5.22, "resistivity_times_mean_free_path_along_best_axis_1e-16_ohm_m2": 16.6, "resistivity_times_mean_free_path_along_worst_axis_1e-16_ohm_m2": 17.3}, "ground_state": {"method": "r²SCAN", "program": "dft", "energy_above_hull_meV_per_atom": 6, "magnetic_order": "none"}, "notes_on_the_results": {"notes": ["The plasma frequency is 4.95 eV in the ab plane and 5.22 along c, with a root mean square of 5.04. On their own k-mesh, these sums have 0.32 states per eV and atom at the Fermi level.", "The resistivity times λ is 17.3 × 10⁻¹⁶ Ω m² in the ab plane and 16.6 along c, with a harmonic mean of 17.1."]}, "run_times": {"this_property": ["r²SCAN single point with band energies, 3 runs (4 atoms, 500 k-points): from 12 s (bands at 100 k-points) to 19 s (bands at 320 k-points) on 4 vCPUs (AMD EPYC), summing to 45 s.", "BoltzTraP2, band interpolation and Boltzmann transport, 2 runs (4 atoms, 3 bands): 7 s (100 irreducible k-points) and 7 s (231 irreducible k-points) on 4 vCPUs (AMD EPYC).", "Together these used 3.9 vCPU-minutes."]}}